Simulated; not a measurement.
{"material": "amorphous Si₅₃B₄₇ at 2.292 g/cm³", "family": "covalent amorphous films", "design": {"base": "B", "second": "Si", "second_percent": 53, "third": null, "third_percent": 0, "fourth": null, "fourth_percent": 0, "packing": 97}, "nominal_atomic_percent": {"B": 47.0, "Si": 53.0}, "method": "One cell of this glass, which learned potentials quenched from the melt and DFT then relaxed. One cell's values scatter about the glass's. Springs hindered gas molecules from forming while it was hot, and where there is Si they also hinder any O from bonding to C or H. The density is an input. So fast a quench leaves far more dangling bonds than a real film has, and the composition may really crystallise or unmix. VASP then calculated the cells in r²SCAN+rVV10 at one k-point, without spin. A cell counts as relaxed if no force is over 0.15 eV/Å. A learned potential proposes how the ions follow a strain or a field, and directions in which it slides are pinned. That can leave one cell's modulus a fifth too high. The moduli are Voigt's averages, an upper bound. Neighbours are counted within 0.4 Å of the sum of their covalent radii but not across four-membered rings, and their means are over the atoms other than hydrogen. The mean bond length averages each kind of bond's median, and leaves out bonds to hydrogen. The formation energy is from the elements' crystals and molecules, whose runs had their own cutoff and k-meshes, with no correction. The electrons' responses are plain r²SCAN's. The spectrum is of independent electrons on a finer mesh, with the empty bands raised by HSE06's shift. The index is at 633 nm, from ε∞ in a finite field, with that spectrum's dispersion. A defect's absorption can pull a cell's index below √ε∞.", "check_against_measurements": {"summary": "Against measurements on deposited films, at their measured densities, this method's mean error, and its root-mean-square error in a change, were: Young's modulus 15% high and 31% (9 cases, and 4 with no value); index 31% high and 76% (10 cases, and 7 with no value); dielectric constant κ 4% low and 23% (13 cases, and 1 with no value). Over amorphous materials of all sorts, they were 1% high and 2% for 50 bond lengths, and 1% high and 13% for 53 coordination numbers. The index did no better than predicting no change. No formation energy or thermal conductivity was compared.", "properties": {"Young's modulus": {"bar": "missed, with an error in a change of 31%, against a bar of 22% and 143% for predicting no change", "least_change_taken_as_resolved": "37%"}, "dielectric constant κ": {"bar": "missed, with an error in a change of 23%, against a bar of 15% and 40% for predicting no change", "least_change_taken_as_resolved": "27%"}, "mean bond length": {"bar": "missed, with an error in a change of 2.7% among films, against a bar of 2% and 22% for predicting no change", "least_change_taken_as_resolved": "4%"}, "mean coordination number": {"bar": "missed, with an error in a change of 13% (15% among films), against a bar of 10% and 69% for predicting no change", "least_change_taken_as_resolved": "17%"}}, "failed": {"refractive index": "an error in a change of 76%, against a bar of 3.5% and 18% for predicting no change"}}, "atoms_in_the_cell": {"B": 46, "Si": 52}, "density_g_per_cm3": 2.292, "youngs_modulus_gpa": 142.355, "mean_coordination": 4.796, "mean_bond_length_angstrom": 2.054, "formation_energy_ev_per_atom": 0.27, "pressure_gpa": -2.479, "bulk_modulus_gpa": 90.446, "shear_modulus_gpa": 57.509, "hse06_gap_between_levels_at_gamma_ev": 0.293, "failures": ["It gave no response to a field. Its gap in r²SCAN is under 0.25 eV, which is too narrow for a finite field."], "structure_from_the_learned_potential": {"cubic_cell_side_angstrom": 11.235, "positions_angstrom": {"B": [[4.766, 3.084, 5.701], [6.858, 8.835, 10.507], [5.826, 3.344, 1.794], [4.476, 0.49, 7.853], [3.981, 1.734, 9.06], [4.105, 0.216, 4.301], [0.063, 3.99, 4.967], [5.763, 9.972, 9.903], [4.094, 8.347, 5.28], [5.413, 4.496, 3.086], [9.87, 9.539, 10.653], [8.27, 9.708, 0.015], [0.498, 0.886, 5.843], [6.9, 5.179, 5.879], [9.698, 1.481, 10.789], [10.36, 1.719, 6.757], [7.453, 8.416, 0.918], [10.119, 3.536, 6.284], [7.187, 7.405, 9.471], [9.595, 6.551, 7.669], [6.081, 3.832, 6.512], [6.212, 0.44, 10.112], [4.439, 4.315, 7.064], [1.486, 3.143, 7.462], [5.713, 1.432, 8.717], [0.401, 4.327, 6.695], [4.447, 10.08, 8.548], [4.396, 3.65, 4.159], [9.562, 6.514, 10.872], [9.004, 6.975, 9.231], [5.191, 1.814, 10.285], [5.664, 5.428, 7.067], [7.925, 6.082, 10.347], [5.974, 10.935, 8.49], [3.791, 0.923, 10.605], [1.663, 3.653, 5.767], [6.118, 3.901, 4.719], [10.651, 8.779, 4.846], [10.943, 3.012, 7.808], [10.306, 7.967, 10.207], [8.188, 6.691, 0.849], [4.251, 3.361, 2.507], [3.227, 0.106, 9.078], [6.638, 7.189, 11.159], [1.959, 1.905, 6.261], [0.719, 1.535, 7.462]], "Si": [[10.591, 1.763, 1.374], [5.985, 11.199, 3.673], [3.402, 1.609, 3.112], [3.923, 1.219, 6.044], [10.262, 2.103, 4.767], [2.814, 8.435, 0.341], [0.376, 6.198, 7.53], [1.766, 9.158, 2.38], [7.576, 10.245, 7.477], [5.826, 3.477, 11.056], [4.619, 6.773, 0.386], [2.969, 9.824, 4.43], [6.998, 2.697, 7.877], [0.397, 3.961, 1.616], [9.142, 1.015, 3.06], [8.531, 1.097, 7.092], [10.883, 4.938, 10.866], [7.366, 3.708, 3.136], [2.649, 1.345, 0.897], [0.888, 11.146, 1.315], [0.642, 7.487, 3.721], [2.991, 6.862, 4.403], [7.743, 10.977, 5.261], [7.909, 0.524, 0.039], [4.016, 8.509, 7.323], [10.887, 5.301, 3.382], [2.707, 3.69, 1.224], [9.604, 8.284, 1.03], [1.258, 0.036, 8.682], [8.586, 5.698, 2.697], [7.71, 4.124, 9.748], [5.713, 7.039, 8.12], [3.965, 10.162, 10.609], [4.667, 6.345, 2.705], [1.361, 2.233, 4.328], [9.929, 3.143, 9.671], [6.955, 1.482, 2.114], [3.223, 3.523, 8.453], [8.54, 8.999, 9.195], [9.36, 7.689, 6.0], [0.834, 10.019, 5.687], [5.698, 7.905, 4.136], [10.959, 11.152, 10.473], [3.631, 4.819, 10.592], [7.083, 9.239, 2.764], [9.219, 9.889, 3.777], [1.607, 8.402, 7.6], [8.744, 4.994, 6.69], [3.268, 4.726, 5.442], [1.142, 7.942, 9.897], [7.623, 6.656, 4.694], [1.488, 5.651, 9.613]]}}, "structure_relaxed_by_dft": {"cubic_cell_side_angstrom": 11.235, "positions_angstrom": {"B": [[4.769, 3.104, 5.696], [6.857, 8.819, 10.538], [5.84, 3.399, 1.789], [4.492, 0.51, 7.848], [3.993, 1.738, 9.06], [4.083, 0.231, 4.296], [0.042, 4.002, 4.976], [5.734, 9.942, 9.939], [4.104, 8.341, 5.269], [5.42, 4.535, 3.069], [9.874, 9.503, 10.725], [8.261, 9.731, 0.037], [0.529, 0.879, 5.83], [6.868, 5.246, 5.8], [9.642, 1.453, 10.791], [10.374, 1.697, 6.732], [7.474, 8.372, 0.925], [10.101, 3.509, 6.291], [7.184, 7.412, 9.458], [9.569, 6.523, 7.634], [6.098, 3.896, 6.491], [6.071, 0.455, 10.207], [4.461, 4.298, 7.075], [1.484, 3.141, 7.467], [5.724, 1.449, 8.702], [0.378, 4.329, 6.703], [4.426, 10.1, 8.485], [4.447, 3.648, 4.15], [9.582, 6.461, 10.816], [9.004, 6.962, 9.195], [5.215, 1.896, 10.267], [5.631, 5.499, 6.988], [7.935, 6.07, 10.324], [5.964, 10.93, 8.541], [3.969, 0.879, 10.637], [1.667, 3.677, 5.775], [6.126, 3.913, 4.701], [10.652, 8.82, 4.863], [10.944, 2.979, 7.813], [10.318, 7.959, 10.198], [8.221, 6.669, 0.824], [4.23, 3.402, 2.504], [3.238, 0.126, 9.093], [6.645, 7.174, 11.161], [1.975, 1.907, 6.263], [0.729, 1.514, 7.471]], "Si": [[10.584, 1.78, 1.351], [5.964, 11.169, 3.746], [3.398, 1.607, 3.089], [3.923, 1.239, 6.046], [10.295, 2.098, 4.752], [2.76, 8.414, 0.368], [0.363, 6.184, 7.561], [1.719, 9.177, 2.388], [7.625, 10.264, 7.596], [5.876, 3.531, 11.041], [4.615, 6.785, 0.342], [2.973, 9.83, 4.46], [7.031, 2.706, 7.836], [0.405, 3.963, 1.604], [9.192, 1.02, 3.033], [8.536, 1.09, 7.062], [10.894, 4.899, 10.838], [7.374, 3.686, 3.162], [2.727, 1.283, 0.897], [0.892, 11.162, 1.251], [0.636, 7.476, 3.744], [2.986, 6.862, 4.361], [7.702, 10.955, 5.351], [7.824, 0.52, 0.092], [3.977, 8.517, 7.31], [10.886, 5.304, 3.38], [2.703, 3.641, 1.166], [9.667, 8.21, 1.068], [1.255, 0.03, 8.74], [8.595, 5.669, 2.682], [7.751, 4.128, 9.716], [5.62, 7.037, 8.158], [3.916, 10.096, 10.559], [4.651, 6.372, 2.671], [1.388, 2.257, 4.328], [9.931, 3.086, 9.667], [6.969, 1.463, 2.188], [3.232, 3.522, 8.476], [8.554, 8.981, 9.259], [9.363, 7.7, 5.976], [0.852, 10.028, 5.682], [5.663, 7.946, 4.085], [10.902, 11.134, 10.448], [3.638, 4.814, 10.581], [7.147, 9.257, 2.746], [9.202, 9.937, 3.834], [1.591, 8.419, 7.587], [8.636, 4.895, 6.785], [3.292, 4.755, 5.477], [1.123, 7.966, 9.872], [7.645, 6.712, 4.638], [1.495, 5.655, 9.608]]}}, "run_times": ["melt and quenches on learned NEPs in LAMMPS, and an anneal on PET-MAD-S 1.6, 6 runs (98 to 102 atoms): 4,352 to 4,834 s each on 4 vCPUs (AMD EPYC).", "r²SCAN+rVV10 relaxation in VASP, 6 runs (98 to 102 atoms): 378 to 835 s each on 16 vCPUs (AMD EPYC).", "r²SCAN response to a field in VASP, with no result, 2 runs: 32 to 2,284 s each on 16 vCPUs (AMD EPYC, Intel Xeon).", "r²SCAN+rVV10 elastic constants in VASP, 6 runs (98 to 102 atoms): 551 to 1,012 s each on 16 vCPUs (AMD EPYC, Intel Xeon).", "HSE06 levels in VASP, 4 runs (98 to 102 atoms): 63 to 81 s each on 16 vCPUs (AMD EPYC, Intel Xeon).", "r²SCAN optical spectrum in VASP, 4 runs (98 to 102 atoms): 220 to 437 s each on 16 vCPUs (AMD EPYC, Intel Xeon).", "r²SCAN response to a field in VASP, 2 runs (98 to 102 atoms): 1,134 to 2,135 s each on 16 vCPUs (AMD EPYC, Intel Xeon).", "r²SCAN+rVV10 force constants in VASP, 2 runs (98 to 102 atoms): 586 to 591 s each on 16 vCPUs (AMD EPYC, Intel Xeon)."]}